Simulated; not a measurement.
{"formula": "Hg2USe2", "space_group": "C2/m", "property": "magnetic ground state among collinear orders", "method": {"name": "r²SCAN+rVV10", "program": "dft", "known_error": "On compounds of Ce, Yb and the actinides in our tests, it told rightly whether a magnet has a net moment or is an antiferromagnet in 29 of 41, and gave moments to 30 of 43 that have no magnetic order. Its competing phases and elements may have used any of our builds. Put on one zero, their energies agreed within 0.13 meV per atom in nine of ten, but about one magnetic run in fifty ended in another state."}, "notes": ["The moments are spins alone, and a site's is that within a sphere whose radius is about 0.4 of its atom's shortest bond.", "The values with spin–orbit coupling rest on a further run, with no atom moved and the spins started along c. All the others leave it out. A small change in an actinide's spin doesn't show that the coupling matters little.", "The polarisation is averaged over about 0.1 eV.", "A partly filled 5f shell has several states in r²SCAN, and a calculation can end in one that is up to 0.1 eV per atom above the lowest, with another gap and another ranking of the magnetic orders. In our tests, r²SCAN's volumes for metals with moments on uranium ran from 4% too small to 7% too large.", "The moments on uranium are the spins alone, without the orbital moment, which opposes the spin and is usually as large or larger. The real moments on uranium, and their order, may be quite different, and in many such metals they vanish.", "DFT can miss strong correlation in the 5f bands of uranium, so the real states at the Fermi level may be quite different.", "r²SCAN+rVV10 can give a metal moments that are too large, or that the real one lacks, and can choose the wrong order."], "caution": "Some of these results are doubtful; see the notes after them.", "values": {"magnetic_order": "ferromagnetic", "kind_of_order_is_decided_in_this_method": false, "net_moment_μB_per_formula_unit": 2.49, "magnetisation_T": 0.21, "site_moments_μB": {"U": 2.34, "Se": -0.07}, "spin_polarisation_at_fermi_level_percent": 69, "with_spin_orbit": {"sizes_of_spin_moments_μB": {"U": 2.2}, "net_spin_moment_μB_per_formula_unit": 2.39}, "without_it_on_the_same_k_points": {"sizes_of_spin_moments_μB": {"U": 2.35}, "net_spin_moment_μB_per_formula_unit": 2.53}, "list_of_orders": [{"order": "parallel spins", "energy_meV_per_magnetic_atom": 0}, {"order": "spins opposed in none of the U–U pairs at 4.28 Å, none at 4.32 Å and all at 9.14 Å", "energy_meV_per_magnetic_atom": 2.5}, {"order": "spins opposed in none of the U–U pairs at 4.28 Å, half at 4.32 Å and none at 9.14 Å", "energy_meV_per_magnetic_atom": 21}, {"order": "spins opposed in none of the U–U pairs at 4.28 Å, all at 4.32 Å and all at 9.14 Å", "energy_meV_per_magnetic_atom": 31}, {"order": "spins opposed in all of the U–U pairs at 4.28 Å, half at 4.32 Å and half at 9.14 Å", "energy_meV_per_magnetic_atom": 37}]}, "structure": {"cell": {"a": 7.5, "b": 4.28, "c": 9.159, "beta": 106.05}, "sites": [["Hg", "4i", 0.1377, 0, 0.4176], ["U", "2a", 0, 0, 0], ["Se", "4i", 0.3899, 0, 0.1687]], "relaxed_in": "r²SCAN+rVV10", "starting_structure": "a calculated one from the Alexandria database"}, "ground_state": {"method": "r²SCAN+rVV10", "program": "dft", "energy_above_hull_meV_per_atom": 95}, "notes_on_the_results": {"notes": ["By their coarse meshes of k-points, the list's energies can be several meV off.", "The crystal's relaxation moved far from the starting structure.", "The crystal's structure is within 0.1 Å of space group R-3m.", "The crystal's strongest bonds, judged by their lengths, formed layers before its relaxation, and now form a three-dimensional network.", "The magnetic order is undecided, since the lowest states are too close to rank with confidence. One of them has opposed spins and no net moment, and the values are for another.", "This is the lowest state found from 11 collinear starts. The list's distances and energies, per U, are from rougher runs with fewer k-points, on the structure relaxed from parallel spins. With the two compared states relaxed and with the full k-points, the best other state lies 2.5 meV per U higher. The list leaves out further states, from +32 up."]}}